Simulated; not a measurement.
{"material": "amorphous Ge₀.₉Ta₀.₁O₂.₀₅ on 4H-SiC", "family": "amorphous insulators on GaN and silicon carbide", "design": {"channel": "4H-SiC", "host": "Ge", "guest": "Ta", "share": 0.1, "nitrogen": 0}, "what": "one cell of amorphous Ge₀.₉Ta₀.₁O₂.₀₅", "formula": "Ta4Ge33O76", "method": "Quenched from the melt with the learned potential PET-MAD, which also gave the vibrations, and relaxed with its cell in r²SCAN (our DFT code). The gap with vibrations is from one snapshot, so its difference from the gap at rest is noisy. A gap is at Γ. It passes over one filled level for every 20 anions, and up to as many empty ones that are spread over fewer than ten atoms. The optical permittivity is from r²SCAN in VASP.", "check_against_measurements": {"summary": "Barriers for holes were compared with 18 photoemission values from three groups, mostly of simple oxides on GaN. A change of insulator within one group's values was 0.63 eV off, against 1.03 eV for predicting no change, but among the metal oxides alone it was hardly better than predicting no change. Barriers for electrons failed the same check (1.6 eV off, no better than no change), and oxynitrides, the interface's own dipole and the other properties are unchecked.", "properties": {"barrier for holes": {"bar": "missed, with an error in a change of 0.63 eV, where 0.5 was allowed and predicting no change gives 1.03", "least_change_taken_as_resolved": "0.65 eV"}}, "failed": {"barrier for electrons": "an error in a change of 1.63 eV, against a bar of 0.50 and 1.60 for predicting no change"}}, "known_limit": "Against 12 measured cases on GaN and SiC, ten of this method's conduction edges were within about 0.8 eV, as often high as low. MgO's was about 3 eV too low, and that of an oxide of Al and Ti 1.5 eV too high. So a change in the barrier for electrons between insulators was no better than predicting none.", "caveats": ["By our own rule, a cell is partly crystallised if its cations' strongest Bragg peak is over half a perfect crystal's. Glassy ones have 0.15 to 0.4 of it, and some lie between.", "The hybrid's gaps of these glasses can miss those of real films by about 2 eV either way. Silica's is 9.9 eV against a measured 8.9 (Afanas'ev and Stesmans, 2000), and MgO's barriers on GaN are 2.3 eV for holes and 0.1 for electrons, against a measured 1.2 and 2.8 (Supardan and colleagues, 2019)."], "quench_ps": 14.1, "partly_crystallised": false, "density_g_cm3": 3.901, "optical_permittivity_zz": 2.68, "gap_ev": {"r2scan": 3.817, "hse06": 4.988, "dielectric_dependent_pbe0": 7.037, "dielectric_dependent_pbe0_with_vibrations": 6.572}, "cations": {"Ge": {"anions_around": 4.061, "median_bond_angstrom": 1.749}, "Ta": {"anions_around": 5.5, "median_bond_angstrom": 1.942}}, "largest_force_left_ev_angstrom": 0.051, "structure_from_learned_potential": {"lattice_angstrom": [[12.235, 0.0, 0.0], [0.0, 12.235, 0.0], [0.0, 0.0, 12.235]], "sites_fractional": [["O", 0.7725, 0.9805, 0.8891], ["Ge", 0.0981, 0.2779, 0.8185], ["Ge", 0.9841, 0.8884, 0.0231], ["O", 0.4709, 0.8423, 0.4958], ["O", 0.8179, 0.4328, 0.0775], ["O", 0.1809, 0.6883, 0.9991], ["Ta", 0.598, 0.7607, 0.4245], ["O", 0.1307, 0.1301, 0.4494], ["O", 0.9628, 0.4798, 0.5335], ["Ge", 0.039, 0.2495, 0.058], ["O", 0.1642, 0.368, 0.5584], ["O", 0.2024, 0.9328, 0.55], ["Ta", 0.126, 0.2269, 0.3248], ["Ge", 0.9136, 0.4162, 0.4149], ["Ge", 0.1507, 0.6696, 0.6895], ["O", 0.9111, 0.7859, 0.9614], ["O", 0.2773, 0.9645, 0.0798], ["O", 0.5377, 0.0443, 0.8951], ["O", 0.3187, 0.0551, 0.8637], ["O", 0.6997, 0.6493, 0.3595], ["O", 0.9165, 0.7434, 0.3313], ["O", 0.9998, 0.5507, 0.0211], ["Ta", 0.1801, 0.0489, 0.9279], ["O", 0.8158, 0.2761, 0.6424], ["O", 0.7132, 0.2843, 0.2039], ["O", 0.9752, 0.8929, 0.509], ["O", 0.4816, 0.6868, 0.3479], ["O", 0.1381, 0.1411, 0.0382], ["Ge", 0.6987, 0.9641, 0.2889], ["Ge", 0.2405, 0.0667, 0.5154], ["O", 0.9258, 0.0148, 0.0446], ["O", 0.5916, 0.3601, 0.0259], ["O", 0.3319, 0.9125, 0.2902], ["Ta", 0.7352, 0.3056, 0.0455], ["Ge", 0.6203, 0.8239, 0.0859], ["O", 0.4995, 0.9005, 0.0695], ["O", 0.2588, 0.154, 0.6256], ["Ge", 0.0545, 0.4303, 0.6281], ["Ge", 0.04, 0.7639, 0.2596], ["O", 0.1001, 0.9192, 0.9401], ["Ge", 0.2266, 0.7349, 0.8731], ["Ge", 0.6556, 0.0211, 0.8186], ["O", 0.4625, 0.1826, 0.7178], ["O", 0.0068, 0.3323, 0.7231], ["O", 0.6024, 0.347, 0.5914], ["O", 0.4155, 0.2431, 0.9371], ["O", 0.828, 0.0139, 0.3521], ["Ge", 0.7213, 0.2932, 0.5362], ["O", 0.1087, 0.1326, 0.8229], ["O", 0.3715, 0.0559, 0.4517], ["Ge", 0.79, 0.2357, 0.7788], ["Ge", 0.7079, 0.8359, 0.6636], ["O", 0.6873, 0.1904, 0.4418], ["O", 0.6481, 0.7424, 0.5707], ["O", 0.5271, 0.3952, 0.7986], ["Ge", 0.8398, 0.0938, 0.962], ["Ge", 0.8446, 0.9218, 0.4619], ["O", 0.0366, 0.8542, 0.1502], ["Ge", 0.345, 0.4611, 0.1051], ["Ge", 0.1076, 0.8422, 0.4925], ["O", 0.6281, 0.0834, 0.2569], ["Ge", 0.3676, 0.8503, 0.0521], ["O", 0.3531, 0.7376, 0.1398], ["O", 0.7885, 0.7619, 0.7559], ["O", 0.9002, 0.2217, 0.0493], ["O", 0.3844, 0.3604, 0.608], ["O", 0.7189, 0.892, 0.1649], ["O", 0.8235, 0.6523, 0.1513], ["O", 0.7937, 0.6067, 0.926], ["O", 0.558, 0.8988, 0.3262], ["O", 0.2772, 0.6526, 0.7634], ["Ge", 0.6422, 0.2163, 0.3062], ["Ge", 0.4275, 0.9335, 0.3963], ["O", 0.8941, 0.1561, 0.8396], ["O", 0.7778, 0.386, 0.4437], ["O", 0.7304, 0.8511, 0.3953], ["O", 0.3301, 0.8246, 0.916], ["O", 0.269, 0.2808, 0.3381], ["Ge", 0.4992, 0.3174, 0.6821], ["O", 0.1121, 0.7697, 0.788], ["Ge", 0.2614, 0.297, 0.6365], ["Ge", 0.8253, 0.6347, 0.294], ["O", 0.7825, 0.9353, 0.5899], ["Ge", 0.4381, 0.1333, 0.8501], ["O", 0.1319, 0.7156, 0.5558], ["Ge", 0.4852, 0.3682, 0.932], ["O", 0.1294, 0.824, 0.3533], ["O", 0.2051, 0.4815, 0.104], ["O", 0.0762, 0.3326, 0.9475], ["O", 0.3986, 0.4747, 0.9732], ["Ge", 0.2839, 0.0248, 0.2131], ["O", 0.0051, 0.3093, 0.3864], ["O", 0.6805, 0.1451, 0.7501], ["Ge", 0.3896, 0.2537, 0.2581], ["O", 0.6673, 0.7971, 0.9548], ["O", 0.1644, 0.0917, 0.2472], ["O", 0.6122, 0.9151, 0.7316], ["O", 0.5828, 0.6974, 0.1429], ["O", 0.3916, 0.1176, 0.215], ["O", 0.5117, 0.2791, 0.3242], ["O", 0.7177, 0.1513, 0.0117], ["Ge", 0.7883, 0.7472, 0.8978], ["O", 0.0874, 0.5439, 0.7068], ["O", 0.4194, 0.532, 0.2033], ["Ge", 0.8595, 0.5623, 0.0446], ["O", 0.0973, 0.6419, 0.2152], ["O", 0.3642, 0.3249, 0.139], ["O", 0.0791, 0.2875, 0.1872], ["Ge", 0.4595, 0.6674, 0.2087], ["O", 0.7592, 0.3275, 0.8829], ["O", 0.9013, 0.5139, 0.312], ["Ge", 0.1191, 0.592, 0.0833], ["O", 0.229, 0.3184, 0.775]]}, "structure_after_r2scan": {"lattice_angstrom": [[12.166, 0.373, -0.061], [0.373, 12.558, 0.123], [-0.061, 0.123, 12.094]], "sites_fractional": [["O", 0.7743, 0.9847, 0.8897], ["Ge", 0.1038, 0.2809, 0.8215], ["Ge", 0.9842, 0.8913, 0.0228], ["O", 0.4647, 0.8382, 0.4965], ["O", 0.8137, 0.4369, 0.0704], ["O", 0.176, 0.6856, 0.0041], ["Ta", 0.6018, 0.7675, 0.4254], ["O", 0.122, 0.1342, 0.4572], ["O", 0.9553, 0.4824, 0.5378], ["Ge", 0.0377, 0.2506, 0.0603], ["O", 0.1586, 0.3577, 0.5561], ["O", 0.2034, 0.9306, 0.5477], ["Ta", 0.1225, 0.2306, 0.331], ["Ge", 0.9065, 0.4209, 0.4195], ["Ge", 0.1557, 0.6645, 0.6918], ["O", 0.9148, 0.7895, 0.9673], ["O", 0.2671, 0.9659, 0.0817], ["O", 0.5425, 0.0474, 0.902], ["O", 0.3201, 0.0595, 0.8773], ["O", 0.705, 0.6558, 0.3611], ["O", 0.9181, 0.745, 0.3285], ["O", 0.0033, 0.5422, 0.0295], ["Ta", 0.1774, 0.0468, 0.9315], ["O", 0.8224, 0.265, 0.6367], ["O", 0.7107, 0.2861, 0.1998], ["O", 0.9785, 0.8864, 0.5099], ["O", 0.4895, 0.6959, 0.3438], ["O", 0.1308, 0.1348, 0.043], ["Ge", 0.6967, 0.961, 0.2837], ["Ge", 0.2341, 0.0632, 0.5196], ["O", 0.9202, 0.0137, 0.0531], ["O", 0.5923, 0.3639, 0.0157], ["O", 0.3294, 0.917, 0.2886], ["Ta", 0.7392, 0.3104, 0.0399], ["Ge", 0.6156, 0.8223, 0.0804], ["O", 0.4891, 0.8976, 0.0655], ["O", 0.2552, 0.1443, 0.6316], ["Ge", 0.0558, 0.4319, 0.6288], ["Ge", 0.0434, 0.7639, 0.2602], ["O", 0.0935, 0.9246, 0.9334], ["Ge", 0.2196, 0.7336, 0.8776], ["Ge", 0.6561, 0.0297, 0.8166], ["O", 0.4568, 0.1761, 0.7224], ["O", 0.0075, 0.3435, 0.73], ["O", 0.6006, 0.3294, 0.5866], ["O", 0.4155, 0.2455, 0.9424], ["O", 0.8289, 0.0029, 0.3414], ["Ge", 0.7256, 0.2883, 0.5296], ["O", 0.1101, 0.1392, 0.8252], ["O", 0.3638, 0.0545, 0.4515], ["Ge", 0.7911, 0.2341, 0.7755], ["Ge", 0.7112, 0.8466, 0.6625], ["O", 0.7074, 0.1896, 0.4317], ["O", 0.6537, 0.7537, 0.5743], ["O", 0.5142, 0.3867, 0.7885], ["Ge", 0.8377, 0.0926, 0.9612], ["Ge", 0.8474, 0.917, 0.4572], ["O", 0.0441, 0.8532, 0.1491], ["Ge", 0.3542, 0.4638, 0.1099], ["Ge", 0.1147, 0.8396, 0.4928], ["O", 0.634, 0.0842, 0.2455], ["Ge", 0.3585, 0.85, 0.0545], ["O", 0.3501, 0.7392, 0.1424], ["O", 0.7979, 0.774, 0.7559], ["O", 0.9008, 0.2248, 0.0491], ["O", 0.3811, 0.3403, 0.595], ["O", 0.7106, 0.8848, 0.1631], ["O", 0.8226, 0.6527, 0.1484], ["O", 0.8035, 0.616, 0.9224], ["O", 0.5568, 0.9093, 0.3336], ["O", 0.2805, 0.6516, 0.7728], ["Ge", 0.6469, 0.2109, 0.2988], ["Ge", 0.4215, 0.9334, 0.3987], ["O", 0.8948, 0.1494, 0.8394], ["O", 0.7714, 0.3919, 0.4464], ["O", 0.7324, 0.8505, 0.3941], ["O", 0.313, 0.8277, 0.9188], ["O", 0.2671, 0.2737, 0.3418], ["Ge", 0.4974, 0.3024, 0.6771], ["O", 0.1026, 0.7605, 0.7877], ["Ge", 0.261, 0.2839, 0.6341], ["Ge", 0.8295, 0.641, 0.293], ["O", 0.7834, 0.9386, 0.5842], ["Ge", 0.435, 0.1349, 0.8597], ["O", 0.1465, 0.7154, 0.5569], ["Ge", 0.4797, 0.3662, 0.9264], ["O", 0.1341, 0.819, 0.3526], ["O", 0.2128, 0.4835, 0.1167], ["O", 0.0823, 0.3313, 0.9523], ["O", 0.3933, 0.4731, 0.9712], ["Ge", 0.2776, 0.0302, 0.2125], ["O", 0.9979, 0.3131, 0.3894], ["O", 0.6772, 0.1542, 0.7517], ["Ge", 0.3881, 0.2465, 0.2606], ["O", 0.6685, 0.8047, 0.9491], ["O", 0.1576, 0.0951, 0.2563], ["O", 0.6147, 0.9316, 0.726], ["O", 0.5827, 0.6962, 0.1315], ["O", 0.3821, 0.119, 0.2051], ["O", 0.5106, 0.2593, 0.3312], ["O", 0.7185, 0.1608, 0.0083], ["Ge", 0.7949, 0.7542, 0.8988], ["O", 0.1023, 0.5399, 0.6997], ["O", 0.4324, 0.5357, 0.2003], ["Ge", 0.861, 0.5611, 0.0451], ["O", 0.0953, 0.6398, 0.2199], ["O", 0.3783, 0.3308, 0.1468], ["O", 0.0778, 0.2903, 0.1887], ["Ge", 0.4649, 0.6679, 0.2066], ["O", 0.7631, 0.3295, 0.8749], ["O", 0.9009, 0.5169, 0.314], ["Ge", 0.1196, 0.5898, 0.0885], ["O", 0.2343, 0.312, 0.7742]]}, "run_times": ["r²SCAN and HSE06 on the channel's crystal in our DFT code (8 atoms): 8 s on 16 vCPUs (Intel Xeon).", "melt, quench and vibrations of the glass with PET-MAD, 6 runs (113 atoms): 2,566 to 3,112 s each on 4 vCPUs (AMD EPYC).", "r²SCAN relaxation of the glass in our DFT code, 6 runs (113 atoms): 136 to 574 s each on 16 vCPUs (AMD EPYC, Intel Xeon).", "levels of the glass in our DFT code, once with HSE06 and twice with dielectric-dependent PBE0, 6 runs (113 atoms): 417 to 1,131 s each on 16 vCPUs (AMD EPYC, Intel Xeon).", "melt and quench of the insulator on the channel with PET-MAD, 10 runs (290 atoms): 890 to 2,941 s each on 16 vCPUs (AMD EPYC, Intel Xeon).", "r²SCAN relaxation of the stack in our DFT code, 10 runs (386 atoms): 218 to 754 s each on 16 vCPUs (AMD EPYC, Intel Xeon)."]}